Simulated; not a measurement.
{"formula": "AgNbO3", "space_group": "Pbcm", "property": "relaxed structure and ground state", "method": {"name": "RPBE", "program": "dft", "in_general": "The crystal is relaxed with density functional theory in a plane-wave PAW code, using RPBE, a GGA functional, with spin. DFT starts from a learned potential's guess (PET-MAD or PET-OMat) where that lies near the starting structure, and from the starting structure too where the guess goes far. A few collinear magnetic orders are tried wherever a moment survives, and the relaxation keeps the starting symmetry unless such an order lowers it. All this is at 0 K, for perfectly ordered crystals, without zero-point energy, spin–orbit coupling, a Hubbard U or long-range dispersion forces."}, "values": {"volume_Å3_per_atom": 13.24, "density_g_per_cm3": 6.24, "formation_energy_eV_per_atom": -1.714, "band_gap_eV": 2.31, "least_direct_gap_eV": 2.31, "magnetic_order": "none"}, "structure": {"cell": {"a": 5.786, "b": 5.831, "c": 15.702}, "sites": [["Ag", "4c", 0.235, 0.25, 0], ["Ag", "4d", 0.2292, 0.2086, 0.25], ["Nb", "8e", 0.2604, 0.7039, 0.125], ["O", "4c", 0.7945, 0.25, 0], ["O", "4d", 0.2862, 0.7701, 0.25], ["O", "8e", 0.0507, 0.0368, 0.6362], ["O", "8e", 0.4648, 0.0398, 0.1139]], "relaxed_in": "RPBE", "starting_structure": "a measured one from the Crystallography Open Database", "before_relaxation": {"space_group": "Pbcm", "cell": {"a": 5.546, "b": 5.603, "c": 15.636}, "sites": [["Ag", "4c", 0.2445, 0.25, 0], ["Ag", "4d", 0.2423, 0.2274, 0.25], ["Nb", "8e", 0.2548, 0.7234, 0.125], ["O", "4c", 0.8043, 0.25, 0], ["O", "4d", 0.3022, 0.7664, 0.25], ["O", "8e", 0.0334, 0.0273, 0.6387], ["O", "8e", 0.4662, 0.0364, 0.1113]]}}, "measured": ["Measured at 292 K: a = 5.546 Å, b = 5.603 Å and c = 15.636 Å (Fábry et al., Acta Crystallographica C, 2000; COD 1100916). The relaxed volume is 9.0% larger. In the measured cell, the relaxed fractional coordinates put every atom within 0.13 Å of its measured place."], "notes_on_the_results": {"notes": ["Relaxed AgNbO₃: space group Pbcm, 40 atoms in the primitive cell, 13.24 Å³ per atom, 6.24 g/cm³", "Neighbours: Ag1 has 9 O at 2.54 to 3.01 Å [3 more O at 3.18 to 3.24 Å]. Ag2 has 9 O at 2.54 to 3.00 Å [3 more O at 3.29 to 3.38 Å]. Nb has 6 O (4 at 1.86 to 2.01 and 2 at 2.29 to 2.36 Å) [NbO₆ octahedron, uneven bonds, angles 81 to 100°]. O1 has 2 Nb at 2.01 Å (162° apart) and 3 Ag (1 at 2.55 and 2 at 2.92 Å). O2 has 2 Nb at 2.01 Å (156° apart) and 3 Ag (1 at 2.58, 1 at 2.83 and 1 at 3.00 Å). O3 and O4 have 2 Nb (1 at 1.86 and 1 at 2.29 to 2.36 Å) and 3 Ag at 2.54 to 3.01 Å. The shortest Ag–Nb distance is 3.30 Å, Nb–Nb 3.93 Å and Ag–Ag 3.93 Å.", "Formation energy: −1.714 eV per atom, from fcc Ag (space group Fm-3m), bcc Nb (space group Im-3m) and O₂ molecules.", "Magnetism: no moments survive from a start with parallel spins.", "Band gap (RPBE): 2.31 eV, direct, at Γ. The valence bands are as high at a point near k = (0.13, 0, 0), to within 0.01 eV. Here k is in the reciprocal axes of the conventional cell."]}, "run_times": {"this_calculation": ["The learned potential PET-MAD, first guess at the structure, which DFT may not use (40 atoms): 9 s on 4 vCPUs (AMD EPYC).", "RPBE single point (40 atoms, 18 k-points, spin-polarised): 25 s on 4 vCPUs (AMD EPYC).", "RPBE single point (40 atoms, 80 k-points): 10 s on 16 vCPUs (AMD EPYC).", "RPBE relaxation (40 atoms, 18 k-points, 8 steps): 15 s on 16 vCPUs (AMD EPYC).", "RPBE single point with band energies, 2 runs (40 atoms, 18 k-points): 13 s (bands at 37 k-points) and 16 s (bands at 48 k-points) on 16 vCPUs.", "Together these used 17 vCPU-minutes."]}}